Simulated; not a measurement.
{"formula": "Fr2UF7", "space_group": "C2/c", "property": "effective masses", "method": {"name": "r²SCAN+U without spin–orbit coupling or phonons, as the bare bands' conductivity masses, averaged over each edge's carriers at 300 K", "program": "The DFT code and BoltzTraP2 26.3.1"}, "notes": ["A carrier's mass is the harmonic mean over directions.", "The distance to the next band is the least at one k-point, among the states within 0.1 eV of the edge.", "The moments are held in their order, which a real crystal may have lost at 300 K. Another order, even of nearly the same energy, can halve or double a heavy mass.", "Values are capped at 50 mₑ. A heavier mass is only rough, and the interpolation's noise can make it far too light.", "These masses can depend strongly on the U, and with the same U two codes differed by a quarter in one of our tests. Real carriers in such a crystal may hop as small polarons, which are left out.", "In reality an actinide's 5f bands are much changed by spin–orbit coupling and by correlation, which are left out, so the figures for any edge that is made of them are only a rough guide.", "Coordinates of k are in the reciprocal axes of the conventional cell.", "The remaining notes are on the crystal's structure and ground state.", "Nearly all the compounds of Fr from which the hull is built are copies of like elements' compounds, so a missing competing phase is likelier than usual.", "The ground state's moments on uranium are the spins alone, without the orbital moments that spin–orbit coupling brings. The real moments on uranium, and their order, may be quite different, or they may vanish.", "In our tests on UO₂, CeO₂ and CeF₃, the gap in r²SCAN+U was about 1 to 3 eV too narrow (against the measured gaps in Chen and Kaltsoyannis, J. Phys. Chem. C 126, 11426, 2022; Lukens et al., Chemical Science, 2023; and Itoh et al., Journal of Luminescence, 2009).", "With spin–orbit coupling a gap in r²SCAN+U is usually too narrow, so it needn't be nearer the real one than the gap without.", "r²SCAN+U can choose the wrong magnetic order, or give one to a crystal that really has none."], "caution": "Some of these results are doubtful; see the notes after them.", "values": {"electron_mass_mₑ": "over 50", "electron_masses_by_direction_mₑ": {"along b": "over 50", "at 6° from a": "over 50", "at 6° from the normal to the ab plane": "over 50"}, "electron_density_of_states_mass_mₑ": 27, "effective_density_of_conduction_states_at_300_K_per_cm3": 3.5e+21, "conduction_bottom_at": "zone-boundary point k = (1, 0, −0.5)", "distance_to_the_next_conduction_band_of_its_spin_eV": 0.22, "hole_mass_mₑ": "over 50", "hole_masses_by_direction_mₑ": {"at 8° from a": "over 50", "along b": "over 50", "at 8° from the normal to the ab plane": "over 50"}, "hole_density_of_states_mass_mₑ": 26, "effective_density_of_valence_states_at_300_K_per_cm3": 3.3e+21, "valence_top_at": "zone-boundary point k = (1, 0, 0)", "distance_to_the_next_valence_band_of_its_spin_eV": 1.64}, "structure": {"cell": {"a": 14.512, "b": 7.438, "c": 8.355, "beta": 121.53}, "sites": [["Fr", "8f", 0.17, 0.0123, 0.1286], ["U", "4e", 0, 0.4612, 0.25], ["F", "4e", 0, 0.1605, 0.25], ["F", "8f", 0.0668, 0.3814, 0.0774], ["F", "8f", 0.1059, 0.3143, 0.7988], ["F", "8f", 0.1576, 0.3697, 0.465]], "relaxed_in": "r²SCAN+U (U = 1 eV on uranium)", "starting_structure": "a guess, made by putting other elements into another crystal's structure, with its cell estimated from like compounds, by learned potentials and a fit to DFT's volumes"}, "ground_state": {"method": "r²SCAN+U", "program": "dft", "energy_above_hull_meV_per_atom": 0, "magnetic_order": "antiferromagnetic", "kind_of_order_is_decided_in_this_method": false}, "notes_on_the_results": {"notes": ["The conduction band comes within 0.02 eV of its bottom at the zone-boundary point k = (1, 0, 0) too.", "Electrons, whose edge lies at the zone-boundary point k = (1, 0, −0.5): 330 mₑ along b, 650 at 6° from a and 3000 at 6° from the normal to the ab plane, with a harmonic mean of 610. Their band comes within 0.02 eV of that edge at the zone-boundary point k = (1, 0, 0), where the gap counts as direct. Their density-of-states mass, with all bands and valleys, is 26.9 mₑ. At the edge's own wavevector, the next band of its spin lies 0.24 eV higher. Among the states within 0.1 eV of the edge, that vertical distance falls to about 0.22 eV.", "Holes, whose edge lies at the zone-boundary point k = (1, 0, 0): 280 mₑ at 8° from a, 770 along b and 990 at 8° from the normal to the ab plane, with a harmonic mean of 510. Their density-of-states mass, with all bands and valleys, is 25.8 mₑ. At the edge's own wavevector, the next band of its spin lies 1.91 eV lower. Among the states within 0.1 eV of the edge, that vertical distance falls to about 1.64 eV.", "The gap of these bands, 1.79 eV, is well under HSE06's, 3.49, so their edges may be other states than the real ones, or have other shapes.", "The remaining notes are on the crystal's structure and ground state.", "The magnetic order is undecided, since the lowest states are too close to rank with confidence."], "on_the_method": {"known_error": "We have no test on magnets or on bands as narrow as its electrons' and holes', whose masses depend strongly on the functional and the U, and whose real carriers often hop as small polarons."}}, "run_times": {"this_property": ["r²SCAN+U single point with band energies, 4 runs (20 atoms, 120 k-points, spin-polarised): from 3.4 min (bands at 36 k-points) to 8.4 min (bands at 320 k-points) on 16 vCPUs (Intel Xeon), summing to 23 min.", "BoltzTraP2, band interpolation and Boltzmann transport (20 atoms, 10 bands, 76 irreducible k-points): 5 s on 4 vCPUs (Intel Xeon).", "Together these used 6.3 vCPU-hours."]}}